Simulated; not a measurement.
{"series": "A molecule breaks one of a surface atom's bonds (the etchant: HBr; the proton's relay: none; the surface: Ge(110), with one H on each top Ge atom; the site: 1; the atom's end groups: Br₂; the atom's bonds to the solid: 2; the earlier steps: 1 × HBr; the kind of bond: one to the solid)", "what_changes": "the bond", "about": "These values are gathered from the members' own records, and the series may have further members that aren't given here. A pair of members is compared in the methods that have both. The methods disagree on it if two put it in opposite orders, each by more than any stated margin, and it's otherwise too close to tell if one is within that margin. Signs are counted likewise. A percentage is null where the mean size is within the margin. Agreement between methods doesn't show that they're right.", "quantities": [{"quantity": "the adsorption energy, in eV", "methods_and_checks": [{"for": ["to *Ge (a back bond)"], "about": "Plane-wave PAW DFT on slabs in VASP 6.6.1, with no zero-point terms. A learned potential proposed the structures, r²SCAN+rVV10 converged them, and any other method is a single point on those. Where 17 saddles from the same search were set against experiments, mostly for small molecules on silicon and metals, r²SCAN+rVV10's energy from the gas was off by 0.38 eV on average (70% of their mean size), and too low in 16. Against seven measured activation energies of eliminations from silanes, halodisilanes and germanes in the gas, r²SCAN+rVV10 with zero-point terms was off by 0.18 eV on average (8%), and missed our mark on the changes between like reactions (0.28 eV off, or about 100% of their mean size). On those molecules ωB97M-V (7%) and CCSD(T) (5%) met our marks. The highest step of one atom's removal didn't predict the measured activation energies of eight whole etches of Si and SiO₂, and missed our mark. Three of those, all by halogens or their atoms, had a stage for which no path to a stable product was found, and the other five were off by 0.8 eV on average (about 80%). These checks, and any counts of repeated searches, are from calculations in our DFT code, another code. The quickest 26 of 28 steps that were searched afresh in both codes had the same sort of outcome, though in one a search found only a part of the path. Their r²SCAN+rVV10 barriers and other energies differed by a mean 0.018 eV (under 2%), and by at most 0.05 eV but for two reaction energies (0.13 and 0.28 eV), whose searches probably found different products. The other 2 weren't compared. RPBE has no dispersion term, so can put a state that dispersion binds, as it does a large adsorbed molecule, far too high. The methods' agreement is therefore also counted without it."}, {"for": ["to *GeH (a chain bond)"], "about": "Plane-wave PAW DFT on slabs in VASP 6.6.1, with no zero-point terms. A learned potential proposed the structures, r²SCAN+rVV10 converged them, and any other method is a single point on those. Where 17 saddles from the same search were set against experiments, mostly for small molecules on silicon and metals, r²SCAN+rVV10's energy from the gas was off by 0.38 eV on average (70% of their mean size), and too low in 16. Against seven measured activation energies of eliminations from silanes, halodisilanes and germanes in the gas, r²SCAN+rVV10 with zero-point terms was off by 0.18 eV on average (8%), and missed our mark on the changes between like reactions (0.28 eV off, or about 100% of their mean size). On those molecules ωB97M-V (7%) and CCSD(T) (5%) met our marks. The highest step of one atom's removal didn't predict the measured activation energies of eight whole etches of Si and SiO₂, and missed our mark. Three of those, all by halogens or their atoms, had a stage for which no path to a stable product was found, and the other five were off by 0.8 eV on average (about 80%). These checks, and any counts of repeated searches, are from calculations in our DFT code, another code. The quickest 26 of 28 steps that were searched afresh in both codes had the same sort of outcome, though in one a search found only a part of the path. Their r²SCAN+rVV10 barriers and other energies differed by a mean 0.018 eV (under 2%), and by at most 0.05 eV but for two reaction energies (0.13 and 0.28 eV), whose searches probably found different products. The other 2 weren't compared. RPBE has no dispersion term, so can put a state that dispersion binds, as it does a large adsorbed molecule, far too high. The methods' agreement is therefore also counted without it. A value “on a cluster” is a hybrid's on the slab, corrected to the named method on a cluster that is cut from it, and so isn't independent of that hybrid's."}], "members": [{"member": "to *Ge (a back bond)", "note": "Its own record lists a doubt. Earlier steps pressed their atoms into a tight place, and the value includes the relief of any strain there.", "r²SCAN+rVV10": -0.31, "HSE06-D3(BJ)": -0.35, "rev-vdW-DF2": -0.32, "RPBE": 0.02}, {"member": "to *GeH (a chain bond)", "note": "Its own record lists a doubt. Earlier steps pressed their atoms into a tight place, and the value includes the relief of any strain there.", "r²SCAN+rVV10": -0.32, "HSE06-D3(BJ)": -0.35, "rev-vdW-DF2": -0.32, "RPBE": 0.0}], "agreement": {"margin": 0.03, "all methods but RPBE": {"on_each_member's_sign": {"agree": 2, "disagree": 0}, "on_each_pair's_order": {"agree": 0, "disagree": 0, "too_close_to_tell": 1}}, "all methods": {"on_each_member's_sign": {"agree": 0, "disagree": 0, "too_close_to_tell": 2}, "on_each_pair's_order": {"agree": 0, "disagree": 0, "too_close_to_tell": 1}}, "HSE06-D3(BJ) against r²SCAN+rVV10": {"on_each_member's_sign": {"agree": 2, "disagree": 0}, "on_each_pair's_order": {"agree": 0, "disagree": 0, "too_close_to_tell": 1}, "mean_difference": -0.035, "mean_absolute_difference_as_percent_of_the_mean_size": 11.1, "mean_absolute_difference_in_changes_between_members_as_percent_of_their_mean_size": null}, "rev-vdW-DF2 against r²SCAN+rVV10": {"on_each_member's_sign": {"agree": 2, "disagree": 0}, "on_each_pair's_order": {"agree": 0, "disagree": 0, "too_close_to_tell": 1}, "mean_difference": -0.005, "mean_absolute_difference_as_percent_of_the_mean_size": 1.6, "mean_absolute_difference_in_changes_between_members_as_percent_of_their_mean_size": null}, "RPBE against r²SCAN+rVV10": {"on_each_member's_sign": {"agree": 0, "disagree": 0, "too_close_to_tell": 2}, "on_each_pair's_order": {"agree": 0, "disagree": 0, "too_close_to_tell": 1}, "mean_difference": 0.325, "mean_absolute_difference_as_percent_of_the_mean_size": 103.2, "mean_absolute_difference_in_changes_between_members_as_percent_of_their_mean_size": null}}}]}